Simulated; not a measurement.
{"formula": "CsYZnTe3", "space_group": "Cmcm", "property": "lattice thermal conductivity", "of": {"temperature_K": 300}, "method": {"name": "the phonons' Boltzmann equation with three-phonon, four-phonon and isotope scattering, and wave-like tunnelling between branches, on forces from r²SCAN+rVV10", "program": "The DFT code, phono3py 4.13 and FourPhonon 1.3, with our own scripts for the force constants", "known_error": "In our test of r²SCAN near 300 K on 44 crystals that are bonded in three dimensions, it lay typically 13% above single crystals' measured values and 50% above polycrystals', and one in ten was off by a factor of 2."}, "notes": ["The conductivity is a mean over directions, for the perfect lattice as it is at 0 K, whether or not that survives to this temperature.", "The force constants were fitted to the forces in 118 randomly displaced supercells, with Born charges found by perturbation theory with r²SCAN.", "The strongest bonds set the cubic forces' share, which says little of a loosely held atom.", "The carriers' medians are weighted by the heat that each mode carries, and that of the free path needn't be the product of the other two. These medians follow whichever modes still carry the heat, so more scattering can raise them.", "The carriers' speed along a direction is only its part that way, and the figures that name no direction are of the mean.", "Branches are counted from the lowest at each wavevector.", "The phonons' mesh has 750 wavevectors, and a listed mode's share of the heat is that of all its equivalent wavevectors together. The modes nearest Γ also stand for the longer waves that the mesh misses, so their shares, and those of the lowest frequencies, depend on the mesh.", "Tunnelling between branches is in the conductivity, and is left out of the shares of the heat and of the medians.", "An element's sites are numbered in the order in which the structure lists them.", "Wavevectors q are in the reciprocal axes of the conventional cell. After ≡ comes the shortest equivalent one.", "The values leave out spin–orbit coupling.", "The remaining notes are on the crystal's structure and ground state.", "The gap in r²SCAN+rVV10 is typically 20 to 30% too narrow, by our tests.", "With spin–orbit coupling a gap in r²SCAN+rVV10 is usually too narrow, so it needn't be nearer the real one than the gap without."], "caution": "Some of these results are doubtful; see the notes after them.", "values": {"conductivity_W_per_m_K": 1.2, "conductivity_by_axis_W_per_m_K": {"a": 1.9, "b": 0.55, "c": 1.2}, "isotopically_pure_conductivity_W_per_m_K": 1.3, "conductivity_in_100_nm_grains_W_per_m_K": 1.0, "conductivity_by_axis_within_one_100_nm_grain_W_per_m_K": {"a": 1.5, "b": 0.44, "c": 1.1}, "frequency_below_which_heat_is_carried_in_100_nm_grains_cm-1": {"50%": 43, "90%": 135}, "percent_of_heat_by_the_lowest_three_branches_in_100_nm_grains": 42, "lattice_thermal_diffusivity_mm2_per_s": 1.1, "isochoric_heat_capacity_MJ_per_m3_K": 1.14, "heat_carriers": {"median_free_path_nm": 12, "median_speed_km_per_s": 1.4, "median_lifetime_ps": 9.5, "percent_of_heat_capacity_that_carries_half_the_heat": 3.3}, "heat_carriers_along_the_best_direction": {"median_speed_km_per_s": 1.2, "median_lifetime_ps": 9.9, "percent_of_heat_capacity_that_carries_half_the_heat": 1.8}, "heat_carriers_along_the_worst_direction": {"median_speed_km_per_s": 0.76, "median_lifetime_ps": 12, "percent_of_heat_capacity_that_carries_half_the_heat": 0.76}, "frequency_below_which_heat_is_carried_cm-1": {"50%": 36, "90%": 111}, "percent_of_heat_by_frequency_cm-1": {"0 to 20": 23, "20 to 40": 33, "40 to 60": 17, "60 to 80": 10, "80 to 100": 6, "100 to 120": 1, "120 to 140": 2, "140 to 160": 3, "over 160": 5}, "percent_of_heat_by_branch": {"1": 15, "2": 16, "3": 20, "4": 7, "5": 6, "6": 2, "7 to 36": 34}, "modes_that_carry_the_most_heat": [{"branch": 3, "at": "q = (1/15, 0, 0)", "equivalent_wavevectors": 2, "frequency_cm-1": 16, "speed_km_per_s": 3.1, "lifetime_ps": 100, "percent_of_heat": 4.4}, {"branch": 2, "at": "q = (1/15, 0, 1/5)", "equivalent_wavevectors": 4, "frequency_cm-1": 16, "speed_km_per_s": 2.0, "lifetime_ps": 60, "percent_of_heat": 1.8}, {"branch": 3, "at": "q = (0, 1/5, 0)", "equivalent_wavevectors": 2, "frequency_cm-1": 9, "speed_km_per_s": 2.3, "lifetime_ps": 84, "percent_of_heat": 1.3}, {"branch": 3, "at": "q = (1/15, 1/5, 0)", "equivalent_wavevectors": 4, "frequency_cm-1": 19, "speed_km_per_s": 3.0, "lifetime_ps": 22, "percent_of_heat": 1.3}, {"branch": 2, "at": "q = (1/15, 1/5, 1/5)", "equivalent_wavevectors": 8, "frequency_cm-1": 17, "speed_km_per_s": 1.9, "lifetime_ps": 26, "percent_of_heat": 1.2}, {"branch": 2, "at": "q = (0, 0, 1/5)", "equivalent_wavevectors": 2, "frequency_cm-1": 10, "speed_km_per_s": 1.8, "lifetime_ps": 66, "percent_of_heat": 1.1}, {"branch": 3, "at": "q = (1/15, 1/5, 1/5)", "equivalent_wavevectors": 8, "frequency_cm-1": 25, "speed_km_per_s": 2.4, "lifetime_ps": 14, "percent_of_heat": 1.0}, {"branch": 2, "at": "q = (1/15, 0, 0)", "equivalent_wavevectors": 2, "frequency_cm-1": 9, "speed_km_per_s": 1.8, "lifetime_ps": 73, "percent_of_heat": 1.0}], "heat_capacity_weighted_anharmonic_linewidth_percent_of_frequency": 2.2, "cubic_forces_at_classical_thermal_displacements_percent_of_harmonic": 22, "four_phonon_percent_of_heat_carrying_phonons_scattering": 11, "tunnelling_percent_of_conductivity": 8}, "structure": {"cell": {"a": 4.385, "b": 16.731, "c": 11.638}, "sites": [["Cs", "4c", 0, 0.2557, 0.25], ["Y", "4a", 0, 0, 0], ["Zn", "4c", 0, 0.5404, 0.25], ["Te", "4c", 0, 0.9419, 0.25], ["Te", "8f", 0, 0.3768, 0.5574]], "relaxed_in": "r²SCAN+rVV10", "starting_structure": "a measured one from the Crystallography Open Database"}, "ground_state": {"method": "r²SCAN+rVV10", "program": "dft", "energy_above_hull_meV_per_atom": 0, "magnetic_order": "none"}, "notes_on_the_results": {"notes": ["The conductivity would be 13% higher without four-phonon scattering, and 1% lower in the relaxation-time approximation.", "Our own correction for the longest sound waves, which phono3py's mesh samples poorly, gives 8% of the conductivity.", "The grains' walls are taken to scatter every phonon. The conductivity in grains includes 0.10 W/(m K) of tunnelling, which was calculated again with the walls' scattering added to the modes' widths. The values by axis within one grain include tunnelling.", "Tunnelling isn't calculated again for the mean values without four-phonon scattering and with one isotope of each element, but is held at 0.10 W/(m K).", "By the fitted force constants, the lowest optical mode at Γ is 30 cm⁻¹, with 47% of its kinetic energy on Te (31% on Te2 and 16% on Te1), 33% on Cs and 18% on Y; and the lowest mode of the waves that double the cell, at the zone-boundary point q = (1, 0, 0) ≡ (0, 1, 0), is 17 cm⁻¹, moving the atoms mostly along c, with 64% of its kinetic energy on Te (36% on Te2 and 28% on Te1), 19% on Y and 10% on Zn. Under 40 cm⁻¹ the fit can be off by tens of cm⁻¹, and can hide a weak instability. A mode can be low because its atoms are heavy, so these shares needn't show which atom is held most loosely.", "A separate calculation of its harmonic spectrum, by frozen waves, found no imaginary mode at its own wavevectors."]}, "run_times": {"this_property": ["Drawing of randomly displaced supercells: 1 s on 4 vCPUs (AMD EPYC).", "r²SCAN+rVV10 single point, 122 runs: from 9 s (36 atoms, 2×2×2 k-mesh) to 47 s (60 atoms, 12 k-points) on 16 vCPUs, summing to 37 min.", "r²SCAN DFPT permittivity and Born charges with their ground state (12 atoms, 48 k-points, 216-point k-mesh for the density and further k-points of its own for the field's response): 3.4 min on 4 vCPUs (AMD EPYC 9R45).", "phono3py and FourPhonon, phonon Boltzmann transport with three-phonon scattering and randomly sampled four-phonon processes, after a fit of force constants to given forces (12 atoms, 750 three-phonon q-points): 4.9 min on 16 vCPUs (AMD EPYC).", "Together these used 11 vCPU-hours."]}}